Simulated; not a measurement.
{"formula": "Mo2Mn3Co", "space_group": "R-3m", "property": "magnetic ground state among collinear orders", "method": {"name": "r²SCAN", "program": "dft", "known_error": "On metals of V to Ni other than oxides and halides in our tests, it told rightly whether a magnet has a net moment or is an antiferromagnet in 82 of 96, made strong magnets' net moments 14% too large on average, and gave moments to 13 of 22 that have no magnetic order. Its competing phases and elements may have used any of our builds. Put on one zero, their energies agreed within 0.13 meV per atom in nine of ten, but about one magnetic run in fifty ended in another state."}, "notes": ["The moments are spins alone, and a site's is that within a sphere whose radius is about 0.4 of its atom's shortest bond.", "Moments that are too large can reverse the polarisation's sign, as they do in iron.", "r²SCAN puts the magnetic metals Cr, Fe and Co too low in energy beside many of their compounds, so one that has been made can seem unstable, most of all where that element is among its competing phases.", "In our tests r²SCAN made most magnetic metals' net moments too large, a few by over half. A weak moment can be several times too large, and even a large one may not be real."], "caution": "Some of these results are doubtful; see the notes after them.", "structure": {"cell": {"a": 4.783, "c": 11.723}, "sites": [["Mo", "6c", 0, 0, 0.3751], ["Mn", "9d", 0.5, 0, 0.5], ["Co", "3a", 0, 0, 0]], "relaxed_in": "r²SCAN", "starting_structure": "a calculated one from the Alexandria database"}, "values": {"magnetic_order": "ferrimagnetic", "kind_of_order_is_decided_in_this_method": true, "net_moment_μB_per_formula_unit": 2.33, "magnetisation_T": 0.35, "site_moments_μB": {"Mo": -0.13, "Mn": [2.46, -2.81], "Co": 0.54}, "spin_polarisation_at_fermi_level_percent": -12, "list_of_orders": [{"order": "the ground state's order (spins opposed in 1/3 of the Co–Mn pairs at 2.37 Å, 2/3 of the Mn–Mn pairs at 2.44 Å and 2/3 at 4.06 Å)", "energy_meV_per_magnetic_atom": -77}, {"order": "spins opposed in 1/3 of the Co–Mn pairs at 2.37 Å, 2/3 of the Mn–Mn pairs at 2.44 Å and 1/3 at 4.06 Å (1.0 μB on Co)", "energy_meV_per_magnetic_atom": -55}, {"order": "spins opposed in half of the Co–Mn pairs at 2.37 Å, 2/3 of the Mn–Mn pairs at 2.44 Å and 1/3 at 4.06 Å (1.2 μB on Co)", "energy_meV_per_magnetic_atom": -31}, {"order": "parallel spins (1.5 μB on Co)", "energy_meV_per_magnetic_atom": 0}]}, "ground_state": {"method": "r²SCAN", "program": "dft", "energy_above_hull_meV_per_atom": 218}, "notes_on_the_results": {"notes": ["By their coarse meshes of k-points, the list's energies can be several meV off.", "The polarisation is averaged over about 0.1 eV, and is negative since it favours the minority spin.", "Spins are opposed in 2/3 of the Mn–Mn pairs at 2.39 Å and in 1/3 of the Co–Mn pairs at 2.39 Å.", "This is the lowest state found from 15 collinear starts. The list's distances and energies, per Mn or Co atom, are from rougher runs with fewer k-points, on the structure relaxed from parallel spins. With the two compared states relaxed and with the full k-points, this state lies 101 meV per Mn or Co atom below parallel spins. The list leaves out further states, from −8.9 up.", "By our own fit to the orders' energies, the Mn–Mn pairs at 2.44 Å favour opposed spins, yet this order has 1/3 of them parallel. So a non-collinear order, which this search leaves out, is likely to be lower.", "In its magnetic order, a distortion strains the crystal by up to 1.2%, which is averaged out in the structure that is given."]}}